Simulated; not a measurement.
{"formula": "PdCuZn2", "space_group": "Fm-3m", "property": "plasma frequency and Fermi velocity", "method": {"name": "r²SCAN", "program": "The DFT code and BoltzTraP2 26.3.1", "known_error": "In our tests on 28 metals, its plasma frequencies missed the measured ones by 13% in the median and were mostly too high, most of all in the magnets Fe and FeSn, at 1.7 and 2.6 times the measured."}, "notes": ["BoltzTraP2 interpolated the bands from 145 irreducible k-points. The sums over the Fermi surface are at 300 K, without spin–orbit coupling. The plasma frequency is Drude's, unscreened. All electrons are taken to have one mean free path λ, which isn't calculated. Correlations that make electrons heavier are left out."], "caution": "The crystal's structure or ground state is in some doubt; see the notes after the results.", "values": {"plasma_frequency_eV": 9.13, "rms_fermi_velocity_1e5_m_per_s": 12.1, "resistivity_times_mean_free_path_1e-16_ohm_m2": 7.15}, "structure": {"cell": {"a": 5.97}, "sites": [["Pd", "4a", 0, 0, 0], ["Cu", "4b", 0.5, 0.5, 0.5], ["Zn", "8c", 0.25, 0.25, 0.25]], "relaxed_in": "r²SCAN", "starting_structure": "a calculated one from the Open Quantum Materials Database"}, "ground_state": {"method": "r²SCAN", "program": "dft", "energy_above_hull_meV_per_atom": 25, "magnetic_order": "none"}, "notes_on_the_results": {"notes": ["On their own k-mesh, these sums have 0.29 states per eV and atom at the Fermi level.", "The remaining notes are on the crystal's structure and ground state.", "Another structure of this formula, one from Alexandria in space group P4/mmm, lies 10 meV per atom below the crystal."]}, "run_times": {"this_property": ["r²SCAN single point with band energies, 3 runs (4 atoms, 1,024 k-points): from 6 s (bands at 56 k-points) to 11 s (bands at 320 k-points) on 4 vCPUs (Intel Xeon), summing to 25 s.", "BoltzTraP2, band interpolation and Boltzmann transport, 2 runs (4 atoms, 3 bands): 8 s (56 irreducible k-points) and 8 s (145 irreducible k-points) on 4 vCPUs (Intel Xeon).", "Together these used 2.7 vCPU-minutes."]}}